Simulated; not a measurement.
{"material": "amorphous SiO₂/largely crystalline HfO₂ with an oxide layer of 75% Po and 25% Ta", "family": "dipole layers between amorphous silica and largely crystalline hafnia", "design": {"dopant": "Po", "codopant": "Ta", "share": 25}, "added_cations_1e14_per_cm2": {"Po": 5.44, "Ta": 1.81}, "method": "Learned potentials made this structure. NEP89 quenched the two films, and PET-MAD relaxed them, and then, with every mass set to 25 u, melted the middle of the stack at 5000 K, held it at 3200 K for 4.5 ps, cooled it to 1400 K in 9 ps and then to 100 K, and relaxed it. r²SCAN at 500 eV (PAW, Γ point, dipole correction) then relaxed it for up to 12 steps, towards 0.12 eV/Å. Atoms tagged 0 stayed where the potentials put them, and those tagged 2 moved as one body. The undoped stacks' and crystalline oxides' values were calculated beforehand in the DFT code, with the same PAW files. A threshold shift is the vacuum step of a blank, which is the same stack with a layer of HfO₂, less this stack's.", "check_against_measurements": "This method missed its check: for six elements, differences between mean shifts were 0.32 V off, where 0.25 was allowed and predicting no change gives 0.44. That supports a large change's direction, and not its size. The other quantities are unchecked. No measured shift was compared for Po.", "limits": "There is no silicon channel, gate metal or fixed charge, and the layer was put at the interface by hand. The potentials have no explicit long-range electrostatics. PET-MAD's energies favour large dipoles more than r²SCAN's do, so it probably exaggerates differences between layers. The slab's free faces can set its gap. The melt's height is fixed by an assumed volume for each oxide, which the added thickness mostly repeats.", "note": "This is one small glass. Its step scatters from glass to glass by 0.6 to 1.2 V, depending on the layer, so only the mean of many is a prediction. A state's shares are as the DFT code divides it among the atoms, and another division would give other shares.", "zero_of_the_shifts": "The blank only adds HfO₂ to HfO₂, which should shift nothing, yet its vacuum step lies 0.26 ± 0.05 V from that of the stack with no layer, for an unknown cause. So the zero of these shifts is unsure by about that much, and those from the blank were mostly more negative than the measured ones.", "threshold_shift_of_all_cells_V": {"mean": -0.857, "standard_error": 0.063, "cells": 126, "mean_from_the_stack_with_no_layer": -0.587}, "r2SCAN": {"vacuum_step_hafnia_less_silica_eV": -0.866, "slab_gap_eV": 2.95, "highest_filled_state_shares": {"O": 0.95, "Si": 0.0, "Hf": 0.05, "Po": 0.0, "Ta": 0.0}, "lowest_empty_state_shares": {"O": 0.45, "Si": 0.01, "Hf": 0.02, "Po": 0.47, "Ta": 0.04}, "threshold_shift_V": -0.364, "largest_force_left_eV_per_angstrom": 0.066, "dopants": {"Po": {"effective_coordination_number": 3.56, "oxygen_bond_angstrom": 2.063, "share_of_its_oxygens_on_Si": 0.33, "share_of_its_oxygens_on_Hf": 0.43}, "Ta": {"effective_coordination_number": 4.75, "oxygen_bond_angstrom": 1.939, "share_of_its_oxygens_on_Si": 0.09, "share_of_its_oxygens_on_Hf": 0.64}}, "Si_O_Si_bridges": 41, "oxygens_on_one_Si": 14, "O_O_bonds": 0}, "structure_from_the_learned_potentials": {"cell_angstrom": [10.5, 10.5, 30.0], "elements": "O Si O O Si Si O O O O O Si O Si O Si O O Si O O O O Si Si O Si O Si O Si O O O Si Si O O Si O O O Si O Si O Si Si Si O O O Si Si O O O Si O O O O O O O Si O O O O O O O O O Hf Hf O O O O O O O O Hf O O O O O O O Hf O O O O O O Hf Hf O O O O Hf O Hf Hf O O O Hf Hf O O O O Hf O O O Hf O Hf O O O Hf Hf Hf O Hf O Hf O Hf Hf Hf Hf O O Hf O Po O O O Po O O O O Po O O Ta O O O Po O Ta O O Po O Po", "tags": "1000001100100110001011011011110010101011100100010011000011100010000010102122111222221221122212122111122111111221111212211121222222222211112211111111111111111111111111111", "positions_angstrom": [[8.334, 9.424, 9.761], [5.124, 1.172, 6.361], [5.323, 3.706, 8.699], [8.865, 1.651, 6.064], [7.66, 2.62, 6.583], [10.136, 1.412, 7.034], [7.839, 7.959, 11.914], [3.72, 0.379, 10.577], [8.237, 4.099, 6.331], [4.528, 6.225, 8.705], [4.57, 7.764, 13.607], [8.641, 9.618, 8.191], [7.549, 8.554, 5.34], [1.532, 2.509, 13.47], [2.387, 2.888, 12.148], [0.167, 6.698, 8.725], [8.772, 8.165, 7.489], [3.753, 8.69, 9.166], [2.853, 9.984, 9.55], [9.89, 0.076, 7.913], [8.943, 3.799, 10.203], [4.863, 1.048, 12.836], [0.75, 8.021, 7.929], [5.86, 7.645, 14.651], [1.046, 8.241, 11.107], [2.434, 0.303, 8.225], [7.173, 8.773, 10.714], [0.099, 7.217, 10.252], [2.102, 4.069, 11.062], [3.412, 4.415, 10.172], [5.025, 7.752, 8.75], [9.002, 6.321, 5.521], [5.967, 1.795, 10.433], [10.246, 2.674, 8.063], [9.607, 1.317, 12.193], [6.013, 2.256, 8.896], [0.49, 1.338, 13.09], [3.163, 4.462, 7.302], [10.128, 2.802, 9.699], [1.547, 5.354, 11.839], [6.114, 9.864, 11.26], [3.552, 1.296, 5.981], [1.809, 5.321, 7.0], [2.57, 7.836, 11.681], [9.44, 5.14, 6.549], [1.423, 5.681, 8.553], [2.34, 0.419, 6.615], [8.466, 4.037, 11.753], [8.935, 7.883, 5.881], [7.305, 10.165, 7.467], [1.436, 9.549, 10.239], [8.716, 2.631, 12.558], [4.047, 4.688, 8.694], [1.264, 8.144, 6.38], [5.156, 1.198, 7.999], [0.493, 4.634, 6.279], [6.242, 7.773, 9.813], [5.156, 0.662, 11.299], [9.953, 1.434, 10.588], [9.471, 5.82, 8.027], [0.996, 1.225, 6.21], [10.416, 8.448, 5.476], [6.872, 4.322, 11.759], [2.024, 6.709, 6.133], [6.22, 2.295, 5.871], [6.49, 9.203, 6.418], [7.465, 2.416, 8.187], [5.609, 8.139, 7.274], [0.303, 8.438, 12.542], [2.268, 9.375, 6.093], [1.049, 3.444, 10.036], [5.518, 10.246, 5.684], [4.438, 5.093, 24.61], [7.378, 0.963, 16.35], [6.922, 10.342, 22.843], [8.397, 3.342, 24.23], [6.591, 6.106, 17.682], [5.348, 9.979, 18.696], [0.85, 9.942, 19.012], [1.672, 3.339, 22.844], [4.44, 8.591, 24.607], [6.919, 3.343, 22.847], [9.644, 3.351, 22.642], [4.44, 1.592, 24.607], [4.785, 9.741, 15.539], [5.807, 5.093, 23.137], [4.397, 10.344, 22.65], [10.245, 0.942, 17.168], [0.811, 3.82, 14.093], [1.672, 6.839, 22.846], [1.998, 1.587, 24.657], [9.692, 1.594, 24.596], [8.48, 10.349, 19.007], [0.559, 5.089, 23.129], [8.503, 8.557, 20.786], [7.252, 8.593, 24.658], [1.997, 5.087, 24.659], [0.267, 5.155, 21.053], [5.737, 8.612, 20.993], [5.674, 1.664, 20.924], [1.545, 5.013, 18.267], [0.562, 8.588, 23.127], [4.394, 6.844, 22.652], [5.544, 5.22, 20.996], [0.475, 8.479, 21.011], [9.633, 6.955, 14.47], [7.113, 8.77, 19.34], [0.53, 3.505, 18.912], [9.836, 10.164, 20.501], [0.562, 1.588, 23.126], [7.253, 1.591, 24.657], [5.287, 7.456, 18.667], [6.478, 6.232, 14.062], [1.72, 8.077, 19.404], [6.609, 3.543, 20.207], [1.998, 8.59, 24.658], [6.174, 4.363, 18.436], [6.921, 6.842, 22.848], [1.675, 10.34, 22.841], [9.302, 6.572, 20.57], [7.721, 6.803, 19.176], [3.134, 10.498, 17.289], [9.691, 5.094, 24.603], [9.803, 3.342, 20.511], [9.692, 8.59, 24.598], [8.398, 6.84, 24.231], [4.392, 3.347, 22.652], [9.645, 6.843, 22.642], [7.25, 5.092, 24.66], [3.143, 3.338, 24.236], [8.398, 10.34, 24.228], [5.809, 1.591, 23.136], [9.648, 10.343, 22.642], [3.144, 10.338, 24.233], [2.758, 6.188, 19.591], [8.868, 8.715, 13.506], [8.257, 4.807, 20.668], [4.466, 6.888, 20.509], [3.144, 6.838, 24.236], [5.81, 8.592, 23.135], [4.458, 0.049, 20.52], [4.392, 4.4, 13.31], [8.181, 2.44, 19.862], [0.434, 5.615, 13.455], [0.149, 6.74, 18.926], [5.993, 0.694, 14.662], [2.863, 3.86, 17.322], [1.956, 6.794, 14.358], [2.783, 8.023, 17.583], [2.609, 8.479, 13.626], [9.394, 9.494, 15.381], [2.948, 1.042, 19.887], [7.727, 8.662, 17.358], [2.569, 2.071, 14.67], [3.693, 3.66, 15.35], [0.651, 5.567, 16.552], [3.291, 8.682, 20.44], [4.352, 8.999, 17.313], [0.135, 1.5, 20.984], [5.15, 2.307, 15.68], [8.222, 5.792, 16.605], [9.762, 7.065, 16.536], [5.404, 7.337, 16.205], [8.722, 10.383, 16.938], [9.29, 5.21, 12.444], [8.818, 0.002, 12.635], [5.486, 5.689, 12.334], [6.962, 8.798, 14.402], [1.712, 1.185, 18.175]]}, "structure_after_r2SCAN": {"cell_angstrom": [10.5, 10.5, 30.0], "elements": "O Si O O Si Si O O O O O Si O Si O Si O O Si O O O O Si Si O Si O Si O Si O O O Si Si O O Si O O O Si O Si O Si Si Si O O O Si Si O O O Si O O O O O O O Si O O O O O O O O O Hf Hf O O O O O O O O Hf O O O O O O O Hf O O O O O O Hf Hf O O O O Hf O Hf Hf O O O Hf Hf O O O O Hf O O O Hf O Hf O O O Hf Hf Hf O Hf O Hf O Hf Hf Hf Hf O O Hf O Po O O O Po O O O O Po O O Ta O O O Po O Ta O O Po O Po", "tags": "1000001100100110001011011011110010101011100100010011000011100010000010102122111222221221122212122111122111111221111212211121222222222211112211111111111111111111111111111", "positions_angstrom": [[8.344, 9.421, 9.758], [5.124, 1.172, 6.361], [5.323, 3.706, 8.699], [8.865, 1.651, 6.064], [7.66, 2.62, 6.583], [10.136, 1.412, 7.034], [7.872, 7.928, 11.88], [3.743, 0.376, 10.574], [8.237, 4.099, 6.331], [4.528, 6.225, 8.705], [4.616, 7.84, 13.516], [8.641, 9.618, 8.191], [7.549, 8.554, 5.34], [1.572, 2.422, 13.461], [2.446, 2.849, 12.161], [0.167, 6.698, 8.725], [8.772, 8.165, 7.489], [3.753, 8.69, 9.166], [2.869, 9.992, 9.543], [9.89, 0.076, 7.913], [9.019, 3.842, 10.204], [4.913, 1.042, 12.816], [0.75, 8.021, 7.929], [5.914, 7.712, 14.552], [1.067, 8.256, 11.082], [2.434, 0.303, 8.225], [7.189, 8.759, 10.702], [0.115, 7.22, 10.253], [2.135, 4.032, 11.082], [3.426, 4.421, 10.181], [5.025, 7.752, 8.75], [9.002, 6.321, 5.521], [5.993, 1.791, 10.427], [10.246, 2.674, 8.063], [9.577, 1.316, 12.162], [6.013, 2.256, 8.896], [0.473, 1.329, 13.031], [3.163, 4.462, 7.302], [10.157, 2.802, 9.694], [1.579, 5.296, 11.896], [6.139, 9.855, 11.253], [3.552, 1.296, 5.981], [1.809, 5.321, 7.0], [2.585, 7.811, 11.642], [9.44, 5.14, 6.549], [1.423, 5.681, 8.553], [2.34, 0.419, 6.615], [8.508, 4.053, 11.745], [8.935, 7.883, 5.881], [7.305, 10.165, 7.467], [1.452, 9.567, 10.224], [8.677, 2.622, 12.525], [4.047, 4.688, 8.694], [1.264, 8.144, 6.38], [5.156, 1.198, 7.999], [0.493, 4.634, 6.279], [6.239, 7.766, 9.814], [5.183, 0.654, 11.283], [9.921, 1.431, 10.56], [9.471, 5.82, 8.027], [0.996, 1.225, 6.21], [10.416, 8.448, 5.476], [6.928, 4.404, 11.683], [2.024, 6.709, 6.133], [6.22, 2.295, 5.871], [6.49, 9.203, 6.418], [7.465, 2.416, 8.187], [5.609, 8.139, 7.274], [0.354, 8.542, 12.51], [2.268, 9.375, 6.093], [1.099, 3.385, 10.049], [5.518, 10.246, 5.684], [4.582, 5.214, 24.468], [7.595, 1.059, 16.126], [7.067, 10.462, 22.7], [8.542, 3.463, 24.087], [6.692, 6.21, 17.567], [5.506, 10.108, 18.565], [0.993, 10.042, 18.882], [1.817, 3.46, 22.701], [4.584, 8.712, 24.464], [7.064, 3.464, 22.704], [9.789, 3.471, 22.5], [4.585, 1.712, 24.465], [4.876, 9.811, 15.437], [5.952, 5.214, 22.994], [4.542, 10.465, 22.507], [10.46, 1.001, 16.964], [0.93, 3.744, 14.156], [1.817, 6.959, 22.703], [2.142, 1.708, 24.515], [9.837, 1.715, 24.453], [8.648, 10.475, 18.848], [0.703, 5.21, 22.986], [8.643, 8.686, 20.641], [7.396, 8.714, 24.516], [2.142, 5.207, 24.516], [0.405, 5.28, 20.88], [5.875, 8.731, 20.848], [5.826, 1.769, 20.78], [1.656, 5.091, 18.149], [0.706, 8.709, 22.984], [4.538, 6.965, 22.509], [5.678, 5.352, 20.845], [0.61, 8.576, 20.87], [9.711, 6.974, 14.409], [7.262, 8.894, 19.196], [0.641, 3.585, 18.768], [9.988, 10.272, 20.366], [0.707, 1.709, 22.983], [7.397, 1.712, 24.514], [5.401, 7.589, 18.536], [6.533, 6.292, 13.971], [1.847, 8.172, 19.278], [6.722, 3.653, 20.074], [2.142, 8.711, 24.515], [6.263, 4.473, 18.299], [7.066, 6.962, 22.705], [1.819, 10.46, 22.698], [9.416, 6.684, 20.449], [7.826, 6.918, 19.056], [3.294, 10.667, 17.22], [9.835, 5.215, 24.46], [9.914, 3.458, 20.379], [9.837, 8.711, 24.456], [8.543, 6.961, 24.088], [4.537, 3.468, 22.51], [9.79, 6.964, 22.499], [7.395, 5.212, 24.518], [3.288, 3.459, 24.094], [8.543, 10.461, 24.085], [5.954, 1.712, 22.993], [9.793, 10.463, 22.499], [3.289, 10.459, 24.091], [2.892, 6.294, 19.433], [8.936, 8.706, 13.454], [8.375, 4.927, 20.559], [4.601, 7.002, 20.384], [3.289, 6.959, 24.094], [5.955, 8.713, 22.993], [4.609, 0.164, 20.399], [4.52, 4.397, 13.34], [8.304, 2.583, 19.674], [0.5, 5.543, 13.542], [0.252, 6.849, 18.76], [6.11, 0.724, 14.574], [2.952, 3.84, 17.231], [2.035, 6.811, 14.306], [2.87, 8.164, 17.428], [2.655, 8.478, 13.55], [9.556, 9.493, 15.287], [3.088, 1.173, 19.806], [7.892, 8.751, 17.219], [2.615, 1.909, 14.624], [3.709, 3.545, 15.26], [0.754, 5.614, 16.424], [3.423, 8.803, 20.27], [4.459, 9.116, 17.225], [0.27, 1.615, 20.813], [5.233, 2.299, 15.597], [8.338, 5.865, 16.534], [9.861, 7.129, 16.473], [5.481, 7.408, 16.101], [8.914, 10.494, 16.802], [9.369, 5.15, 12.508], [8.771, 0.018, 12.616], [5.533, 5.69, 12.302], [7.026, 8.863, 14.32], [1.869, 1.305, 18.124]]}, "run_times": ["melt and quench of 2 cells with the learned potential PET-MAD, 64 runs (169 atoms): 2,143 to 4,948 s each on 4 vCPUs (AMD EPYC, Intel Xeon).", "r²SCAN relaxation, 128 runs (169 atoms): 543 to 2,041 s each on 16 vCPUs (AMD EPYC, Intel Xeon).", "HSE06 single point, 4 runs (169 atoms): 779 to 1,603 s each on 16 vCPUs (AMD EPYC)."]}